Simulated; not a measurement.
{"material": "amorphous SiO₂/largely crystalline HfO₂ with an oxide layer of 75% V and 25% Sr", "family": "dipole layers between amorphous silica and largely crystalline hafnia", "design": {"dopant": "V", "codopant": "Sr", "share": 25}, "added_cations_1e14_per_cm2": {"Sr": 1.81, "V": 5.44}, "method": "Learned potentials made this structure. NEP89 quenched the two films, and PET-MAD relaxed them, and then, with every mass set to 25 u, melted the middle of the stack at 5000 K, held it at 3200 K for 4.5 ps, cooled it to 1400 K in 9 ps and then to 100 K, and relaxed it. r²SCAN at 500 eV (PAW, Γ point, dipole correction) then relaxed it for up to 12 steps, towards 0.12 eV/Å. Atoms tagged 0 stayed where the potentials put them, and those tagged 2 moved as one body. The undoped stacks' and crystalline oxides' values were calculated beforehand in the DFT code, with the same PAW files. A threshold shift is the vacuum step of a blank, which is the same stack with a layer of HfO₂, less this stack's.", "check_against_measurements": "This method missed its check: for six elements, differences between mean shifts were 0.32 V off, where 0.25 was allowed and predicting no change gives 0.44. That supports a large change's direction, and not its size. The other quantities are unchecked. Measured with Sr alone, in other stacks: the most negative of five caps of unknown dose (Kirsch et al., Applied Physics Letters, 2008), whose shifts were 0.25 to 0.6 V in size (Sivasubramani et al., VLSI Symposium 2007). No measured shift was compared for V.", "limits": "There is no silicon channel, gate metal or fixed charge, and the layer was put at the interface by hand. The potentials have no explicit long-range electrostatics. PET-MAD's energies favour large dipoles more than r²SCAN's do, so it probably exaggerates differences between layers. The slab's free faces can set its gap. The melt's height is fixed by an assumed volume for each oxide, which the added thickness mostly repeats.", "note": "This is one small glass. Its step scatters from glass to glass by 0.6 to 1.2 V, depending on the layer, so only the mean of many is a prediction. A state's shares are as the DFT code divides it among the atoms, and another division would give other shares.", "zero_of_the_shifts": "The blank only adds HfO₂ to HfO₂, which should shift nothing, yet its vacuum step lies 0.26 ± 0.05 V from that of the stack with no layer, for an unknown cause. So the zero of these shifts is unsure by about that much, and those from the blank were mostly more negative than the measured ones.", "threshold_shift_of_all_cells_V": {"mean": -0.378, "standard_error": 0.071, "cells": 126, "mean_from_the_stack_with_no_layer": -0.111}, "r2SCAN": {"vacuum_step_hafnia_less_silica_eV": -1.269, "slab_gap_eV": 2.051, "highest_filled_state_shares": {"Si": 0.0, "O": 0.9, "Hf": 0.04, "V": 0.04, "Sr": 0.01}, "lowest_empty_state_shares": {"Si": 0.0, "O": 0.26, "Hf": 0.03, "V": 0.71, "Sr": 0.01}, "threshold_shift_V": -0.753, "largest_force_left_eV_per_angstrom": 0.783, "dopants": {"Sr": {"effective_coordination_number": 4.92, "oxygen_bond_angstrom": 2.555, "share_of_its_oxygens_on_Si": 0.0, "share_of_its_oxygens_on_Hf": 0.64}, "V": {"effective_coordination_number": 3.89, "oxygen_bond_angstrom": 1.715, "share_of_its_oxygens_on_Si": 0.09, "share_of_its_oxygens_on_Hf": 0.55}}, "Si_O_Si_bridges": 47, "oxygens_on_one_Si": 2, "O_O_bonds": 0}, "structure_from_the_learned_potentials": {"cell_angstrom": [10.5, 10.5, 30.0], "elements": "Si O O Si O O Si O O O O O O O O O O O Si Si O Si O O O O Si Si O O Si O O Si Si O Si O Si Si O O O O Si Si O O O O O O O Si Si O O O Si Si Si O O Si O O O Si O O O Si O Hf Hf O Hf O O O Hf O O Hf O O O O O O Hf Hf Hf O O O O Hf O Hf Hf O O Hf Hf O O Hf O Hf Hf O Hf O Hf O Hf O O O O O Hf O O Hf O O O Hf O O O O O O O O O O O Hf O Hf V O V V V Sr O O O O O O O O O O O O V O O Sr V O O", "tags": "1101100101110010011011110110010001000101000001111001001000110110100010101112221221122122211212112222111212211222211211112211221211212112212211121111111111111111111111111", "positions_angstrom": [[4.411, 9.845, 11.622], [3.526, 6.787, 9.836], [6.627, 9.704, 5.532], [10.051, 0.877, 11.281], [7.568, 6.287, 12.385], [6.718, 4.893, 7.726], [4.509, 2.993, 8.439], [5.898, 2.89, 9.262], [7.6, 8.615, 7.824], [0.77, 0.936, 12.404], [5.09, 5.885, 11.65], [4.269, 9.881, 10.012], [5.556, 5.339, 5.388], [1.045, 4.351, 6.049], [2.131, 2.531, 10.773], [8.348, 3.036, 8.389], [1.243, 9.675, 5.663], [7.293, 4.783, 10.315], [0.876, 6.281, 11.288], [0.204, 8.68, 6.439], [3.997, 8.324, 12.01], [7.478, 10.037, 11.652], [3.351, 0.458, 12.192], [0.997, 7.571, 10.277], [4.457, 6.346, 7.508], [8.541, 0.755, 11.894], [3.749, 6.804, 11.448], [7.862, 9.688, 6.609], [9.864, 2.401, 6.352], [0.665, 4.817, 10.532], [4.021, 10.445, 8.548], [7.293, 3.114, 5.941], [2.915, 6.08, 5.415], [0.846, 3.258, 10.024], [3.371, 5.82, 8.571], [4.822, 3.277, 6.859], [7.117, 3.914, 8.969], [7.332, 9.827, 10.051], [1.555, 5.878, 6.305], [6.619, 6.044, 11.105], [3.652, 4.265, 8.988], [3.831, 10.454, 5.428], [1.917, 5.953, 7.886], [3.85, 1.557, 8.638], [6.113, 4.17, 6.387], [2.238, 1.654, 12.143], [6.575, 7.292, 10.04], [10.155, 6.677, 12.298], [5.926, 10.214, 12.151], [1.891, 1.73, 6.281], [5.171, 9.845, 7.567], [2.581, 4.496, 15.715], [8.015, 0.734, 7.097], [0.844, 2.901, 6.786], [8.739, 7.311, 12.828], [9.223, 9.119, 5.931], [2.683, 10.059, 7.713], [0.941, 3.118, 8.399], [10.482, 8.631, 9.6], [7.588, 8.371, 9.392], [2.395, 0.167, 6.226], [2.336, 6.214, 12.036], [8.258, 8.758, 12.252], [8.362, 2.306, 6.918], [10.414, 10.079, 10.355], [4.749, 7.971, 5.509], [0.517, 7.113, 6.048], [4.431, 6.442, 5.894], [9.075, 7.843, 9.744], [0.293, 8.938, 8.046], [10.109, 2.303, 10.504], [5.069, 9.499, 5.968], [4.718, 0.062, 17.893], [9.142, 0.222, 19.416], [6.556, 2.04, 20.397], [3.721, 8.987, 22.792], [4.839, 7.239, 23.081], [6.204, 0.236, 24.553], [5.128, 7.213, 20.959], [3.72, 5.492, 22.792], [4.836, 0.238, 23.078], [2.41, 3.682, 20.758], [8.158, 2.389, 15.145], [7.502, 8.981, 24.182], [3.721, 1.99, 22.79], [10.385, 3.71, 20.914], [8.972, 5.485, 22.793], [6.248, 1.982, 22.595], [8.646, 0.232, 24.603], [7.694, 7.14, 20.537], [9.225, 7.332, 19.142], [2.254, 8.986, 24.185], [1.335, 1.943, 20.535], [3.397, 3.739, 24.605], [0.173, 3.605, 14.504], [5.031, 0.18, 20.614], [8.646, 3.73, 24.602], [4.836, 3.74, 23.078], [8.651, 7.233, 24.609], [7.499, 1.981, 24.179], [3.862, 7.08, 19.181], [10.355, 0.21, 21.011], [10.474, 1.9, 19.068], [2.251, 1.988, 24.181], [5.303, 8.664, 16.681], [0.955, 3.738, 24.554], [8.973, 8.981, 22.792], [1.338, 8.985, 20.52], [5.124, 5.42, 19.038], [10.09, 7.233, 23.084], [10.086, 3.733, 23.079], [1.002, 8.976, 22.601], [7.502, 5.482, 24.182], [2.383, 0.229, 20.833], [6.534, 8.892, 20.396], [3.403, 7.24, 24.611], [3.897, 3.739, 19.36], [9.882, 9.719, 15.893], [6.074, 4.141, 16.641], [5.493, 8.329, 18.756], [6.25, 8.979, 22.597], [6.209, 7.233, 24.555], [1.238, 5.459, 20.461], [2.633, 5.348, 18.908], [6.205, 3.736, 24.553], [2.251, 5.488, 24.184], [0.015, 9.048, 19.005], [0.998, 1.982, 22.597], [5.124, 3.739, 20.994], [9.248, 3.641, 19.159], [6.249, 5.483, 22.596], [4.189, 9.583, 15.471], [0.999, 5.482, 22.599], [7.582, 0.254, 20.766], [10.282, 5.486, 19.052], [3.397, 0.239, 24.603], [8.971, 1.98, 22.789], [5.397, 2.446, 18.843], [0.96, 7.232, 24.56], [0.956, 0.238, 24.554], [8.01, 9.084, 18.979], [6.521, 5.478, 20.458], [2.937, 9.169, 19.058], [10.087, 0.232, 23.079], [1.832, 3.176, 14.888], [7.166, 9.464, 16.156], [9.184, 3.605, 15.509], [7.074, 5.418, 16.794], [8.696, 8.595, 15.881], [6.416, 1.62, 16.753], [2.901, 1.821, 19.019], [8.817, 7.605, 14.409], [7.968, 1.847, 18.801], [9.058, 7.464, 17.101], [2.385, 7.214, 20.603], [1.651, 7.28, 15.333], [7.687, 3.762, 20.544], [10.394, 7.269, 20.923], [6.322, 6.842, 16.342], [3.745, 7.215, 17.106], [9.586, 3.48, 17.124], [1.837, 1.825, 15.785], [2.971, 6.35, 15.669], [7.775, 5.394, 18.5], [2.571, 2.698, 13.342], [1.875, 9.742, 15.244], [3.765, 0.243, 19.279], [4.002, 6.543, 14.469], [8.274, 5.099, 15.498]]}, "structure_after_r2SCAN": {"cell_angstrom": [10.5, 10.5, 30.0], "elements": "Si O O Si O O Si O O O O O O O O O O O Si Si O Si O O O O Si Si O O Si O O Si Si O Si O Si Si O O O O Si Si O O O O O O O Si Si O O O Si Si Si O O Si O O O Si O O O Si O Hf Hf O Hf O O O Hf O O Hf O O O O O O Hf Hf Hf O O O O Hf O Hf Hf O O Hf Hf O O Hf O Hf Hf O Hf O Hf O Hf O O O O O Hf O O Hf O O O Hf O O O O O O O O O O O Hf O Hf V O V V V Sr O O O O O O O O O O O O V O O Sr V O O", "tags": "1101100101110010011011110110010001000101000001111001001000110110100010101112221221122122211212112222111212211222211211112211221211212112212211121111111111111111111111111", "positions_angstrom": [[4.451, 9.776, 11.593], [3.536, 6.785, 9.829], [6.627, 9.704, 5.532], [10.034, 0.802, 11.233], [7.549, 6.245, 12.403], [6.718, 4.893, 7.726], [4.509, 2.993, 8.439], [5.897, 2.895, 9.258], [7.6, 8.615, 7.824], [0.789, 0.771, 12.276], [5.084, 5.828, 11.647], [4.316, 9.829, 9.982], [5.556, 5.339, 5.388], [1.045, 4.351, 6.049], [2.127, 2.489, 10.796], [8.348, 3.036, 8.389], [1.243, 9.675, 5.663], [7.303, 4.761, 10.323], [0.875, 6.229, 11.267], [0.204, 8.68, 6.439], [4.035, 8.263, 12.006], [7.518, 9.947, 11.714], [3.421, 0.415, 12.114], [0.98, 7.519, 10.258], [4.457, 6.346, 7.508], [8.556, 0.689, 11.919], [3.753, 6.76, 11.435], [7.862, 9.688, 6.609], [9.864, 2.401, 6.352], [0.664, 4.763, 10.53], [4.021, 10.445, 8.548], [7.293, 3.114, 5.941], [2.915, 6.08, 5.415], [0.846, 3.205, 10.028], [3.371, 5.82, 8.571], [4.822, 3.277, 6.859], [7.117, 3.914, 8.969], [7.384, 9.735, 10.114], [1.555, 5.878, 6.305], [6.611, 6.008, 11.111], [3.652, 4.265, 8.988], [3.831, 10.454, 5.428], [1.917, 5.953, 7.886], [3.85, 1.557, 8.638], [6.113, 4.17, 6.387], [2.233, 1.509, 12.101], [6.563, 7.248, 10.04], [10.16, 6.605, 12.29], [5.956, 10.111, 12.182], [1.891, 1.73, 6.281], [5.171, 9.845, 7.567], [1.957, 3.782, 15.863], [8.015, 0.734, 7.097], [0.844, 2.901, 6.786], [8.761, 7.205, 12.867], [9.223, 9.119, 5.931], [2.683, 10.059, 7.713], [0.941, 3.118, 8.399], [10.455, 8.561, 9.576], [7.588, 8.314, 9.385], [2.395, 0.167, 6.226], [2.334, 6.183, 12.0], [8.305, 8.689, 12.377], [8.362, 2.306, 6.918], [10.319, 10.006, 10.295], [4.749, 7.971, 5.509], [0.517, 7.113, 6.048], [4.431, 6.442, 5.894], [9.064, 7.736, 9.704], [0.293, 8.938, 8.046], [10.102, 2.24, 10.475], [5.069, 9.499, 5.968], [4.659, -1.327, 18.073], [9.024, -1.233, 19.22], [6.436, 0.612, 20.352], [3.588, 7.524, 22.764], [4.705, 5.776, 23.053], [6.07, -1.227, 24.525], [4.995, 5.75, 20.951], [3.586, 4.029, 22.765], [4.703, -1.225, 23.05], [2.27, 2.224, 20.732], [7.868, 1.162, 15.019], [7.369, 7.518, 24.154], [3.588, 0.527, 22.763], [10.251, 2.228, 20.867], [8.838, 4.022, 22.765], [6.114, 0.519, 22.567], [8.513, -1.231, 24.576], [7.577, 5.702, 20.569], [9.069, 5.857, 19.112], [2.12, 7.523, 24.158], [1.176, 0.496, 20.514], [3.264, 2.277, 24.577], [-0.115, 2.439, 14.463], [4.892, -1.227, 20.716], [8.513, 2.267, 24.575], [4.703, 2.278, 23.051], [8.518, 5.771, 24.582], [7.365, 0.518, 24.151], [3.722, 5.641, 19.216], [10.209, -1.238, 20.907], [10.392, 0.475, 18.957], [2.117, 0.525, 24.153], [5.049, 7.413, 16.769], [0.821, 2.275, 24.527], [8.84, 7.518, 22.764], [1.175, 7.545, 20.506], [4.98, 4.001, 19.025], [9.957, 5.77, 23.056], [9.953, 2.27, 23.052], [0.868, 7.514, 22.574], [7.368, 4.019, 24.154], [2.262, -1.204, 20.88], [6.436, 7.461, 20.405], [3.269, 5.777, 24.584], [3.77, 2.314, 19.352], [9.455, 8.896, 16.827], [5.92, 2.847, 16.648], [5.331, 6.923, 18.801], [6.116, 7.517, 22.57], [6.076, 5.771, 24.527], [1.086, 4.012, 20.429], [2.496, 3.925, 18.913], [6.071, 2.273, 24.525], [2.117, 4.026, 24.157], [-0.07, 7.526, 18.956], [0.864, 0.519, 22.569], [5.0, 2.3, 20.97], [9.129, 2.158, 19.09], [6.116, 4.02, 22.569], [3.95, 8.55, 15.74], [0.866, 4.019, 22.571], [7.443, -1.173, 20.638], [10.142, 4.022, 19.003], [3.264, -1.224, 24.575], [8.837, 0.518, 22.761], [5.259, 1.054, 18.812], [0.826, 5.77, 24.532], [0.822, -1.225, 24.526], [7.889, 7.589, 18.98], [6.39, 4.063, 20.445], [2.737, 7.816, 19.026], [9.954, -1.231, 23.052], [1.573, 2.388, 14.938], [6.903, 8.248, 16.292], [8.89, 2.368, 15.432], [6.859, 4.18, 16.767], [8.536, 7.666, 16.171], [6.156, 0.306, 16.66], [2.742, 0.347, 18.996], [8.894, 7.322, 14.477], [7.841, 0.444, 18.743], [8.844, 6.243, 17.001], [2.245, 5.788, 20.601], [1.311, 6.658, 15.602], [7.563, 2.36, 20.446], [10.249, 5.797, 20.887], [6.033, 5.567, 16.332], [3.478, 6.019, 17.187], [9.327, 2.142, 17.032], [1.869, 1.006, 15.756], [2.526, 5.549, 15.73], [7.61, 4.182, 18.439], [2.469, 2.422, 13.426], [1.693, 8.943, 16.415], [3.62, -1.179, 19.403], [3.551, 5.718, 14.519], [8.056, 3.909, 15.452]]}, "run_times": ["melt and quench of 2 cells with the learned potential PET-MAD, 64 runs (169 atoms): 2,301 to 7,429 s each on 4 vCPUs (AMD EPYC, Intel Xeon).", "r²SCAN relaxation, 128 runs (169 atoms): 111 to 795 s each on 16 vCPUs (AMD EPYC, Intel Xeon).", "HSE06 single point, 4 runs (169 atoms): 723 to 1,147 s each on 16 vCPUs (AMD EPYC, Intel Xeon)."]}